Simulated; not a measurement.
{"title": "On bare MgO(100), CF₄ hands one F to one Mg atom, while the rest of it bonds to an O atom", "sort": "barrier of a ligand's transfer to an oxide", "process": "A model of a step in thermal atomic layer etching. Materials and reagents are varied systematically, so this pair needn't be a known or workable etch.", "equation": "O* + CF₄ → O–CF₃* + F*", "notation": "A star marks what is bound to the surface. Each gas is the one written molecule, though some would condense or form dimers, as those of Al and Ga do strongly.", "surface": "bare MgO(100). The reacting atom is one of the top Mg atoms, chosen for its low coordination. It starts with 5 O as neighbours. Only paths that hand the ligand to that atom were searched.", "series": [{"series": "On oxides, CF₄ hands one F to a metal atom, while the rest of it bonds to an O atom", "what_changes": "the surface", "here": "bare MgO(100)"}, {"series": "On the (100) face of a rock-salt oxide, CF₄ hands one F to a metal atom, while the rest of it bonds to an O atom", "what_changes": "the compound", "here": "MgO"}, {"series": "On bare MgO(100), a reagent hands one F to one Mg atom, while the rest of it bonds to an O atom", "what_changes": "the reagent", "here": "CF₄"}, {"series": "On bare MgO(100), MF₄ hands one F to one Mg atom, while the rest of it bonds to an O atom", "what_changes": "the central atom M", "here": "C"}], "method": {"slab": "The slab was cut from the bulk crystal, with 3 planes, of which the lowest is held. Its back is bare and relaxed. For this record DFT relaxed all but the 32 held atoms of the slab's 96 (Mg₄₈O₄₈), in a periodic cell of 11.87 by 11.87 Å at 90° (1.41 nm²) that is 22.5 Å high.", "dft": "Plane-wave PAW DFT, with a cutoff of 570 eV (around which the plane waves fade out), the Γ point alone, Gaussian smearing of 0.02 eV and a dipole correction. Each gas is one molecule in a box, at the same cutoff. Structures were converged on r²SCAN+rVV10's own forces, to 0.03 eV/Å unless a doubt says otherwise, by our optimiser, in which a learned potential only chooses the next point. Each energy is then a single point with a search for lower electronic states, magnetic ones included. The values in HSE06-D3(BJ), rev-vdW-DF2, RPBE and ωB97M-V are such single points on r²SCAN+rVV10's structures, and not those methods' own minima or saddles. RPBE has no dispersion term, so can put a state that dispersion binds, as it does a large adsorbed molecule, far too high.", "search": "Paths were searched with the potential PET-MAD (PET-MAD-S 1.6, learned from r²SCAN without spin), with D3(BJ) added. From 32 choices of reacting atoms it relaxed 198 poses with the bonds half made, tried to climb from 10 of them to saddles, and drove the bonds from 20 other starts, and found 7 paths, repeats included. The choices were of these sorts: C goes to a bridging O of the same Mg atom; C goes to a bridging O that isn't bonded to that Mg atom. 6 of the lowest paths were then tried in DFT. The record gives one that runs downhill from the gas if there is one, and otherwise the lowest, preferring those without side reactions. Each saddle has a negative curvature in DFT, and was followed down on both sides. A lower path, or another reaction altogether, may exist. Any barrier between the gas and the path's start wasn't searched for in DFT.", "zero_point_terms": "They are harmonic, from the vibrations of 15 atoms at and around the reacting bonds, with all the others held.", "warnings": "The optimiser's points go through the program's interface for dynamics, which can warn of a trajectory's energy whenever the search jumps to an unrelated structure. A real change of electronic state at a given structure shows against its single point, and is then listed as a doubt."}, "known_errors": ["This sort of step hasn't been checked against measurements on surfaces.", "A search with twice the effort and another seed led DFT to a highest saddle or a product over 0.1 eV lower in 8 of 28 repeated cases (by up to 1.19 eV), and to another sort of outcome in 3. On bare oxides alone, it found a lower one in 4 of 7. A finer k-mesh changed 14 cases' energies by 0.003 eV on average (0.4% of their mean size), and by at most 0.01.", "Molecules and crystals passed our check of the changes between like cases, against measured or tabulated enthalpies, which include the vibrations that these energies lack. r²SCAN+rVV10's mean errors, with their shares of the enthalpies' mean size, were 0.17 eV (5%) for 19 sublimations of halides, 0.10 eV (9%) for 13 gaseous dimers and adducts, 0.31 eV (33%) for 9 gas reactions that each exchange two to four F for Cl (half of it from InF₃ alone) and 0.33 eV (35%) for 4 reactions that form gaseous acetylacetonates. In the first two groups its values mostly lie above the enthalpies. On r²SCAN+rVV10's structures the four shares were 4, 8, 50 and 52% in HSE06-D3(BJ); 11, 10, 39 and 46% in rev-vdW-DF2; 43, 42, 41 and 53% in RPBE; 4, 5, 35 and 24% in ωB97M-V.", "Energies are electronic ones, extrapolated to no smearing, with no zero-point, thermal or entropy terms and no spin–orbit coupling. They hold for this slab and coverage, and the slab's size wasn't varied for this case.", "Products in which the halogen has also taken the site of one of the surface's O weren't sought, so the series leave out the few that turned up. "], "reacting_bonds": {"site_and_mechanism": "C goes to a bridging O of the same Mg atom", "bonds_to_form": ["F101–Mg74", "C97–O90"], "bonds_to_break": ["C97–F101"], "bonds_free_to_break_or_stay": ["O90–Mg74"]}, "outcome": "One saddle was found on the path.", "values": [{"quantity": "barrier", "definition": "The energy of the saddle less that of the path's start.", "eV": {"r²SCAN+rVV10": 2.26, "HSE06-D3(BJ)": 2.61, "rev-vdW-DF2": 2.16, "RPBE": 2.58, "ωB97M-V": 2.56}, "agreement": "The slab's 4 methods with dispersion span 0.45 eV, or 20% of r²SCAN+rVV10's value.", "zero_point_term_to_add_eV": {"r²SCAN+rVV10": -0.07}}, {"quantity": "saddle's energy from the gas", "definition": "The energy of the saddle less that of the reactants apart. It's negative where the saddle lies below the gas's level.", "eV": {"r²SCAN+rVV10": 1.98, "HSE06-D3(BJ)": 2.38, "rev-vdW-DF2": 2.0, "RPBE": 2.75, "ωB97M-V": 2.3}, "agreement": "The slab's 4 methods with dispersion agree on the sign, and span 0.40 eV, or 20% of r²SCAN+rVV10's value. RPBE, without dispersion, has the same sign as r²SCAN+rVV10.", "zero_point_term_to_add_eV": {"r²SCAN+rVV10": -0.05}}, {"quantity": "reverse barrier", "definition": "The energy of the saddle less that of the path's end.", "eV": {"r²SCAN+rVV10": 2.63, "HSE06-D3(BJ)": 2.9, "rev-vdW-DF2": 2.47, "RPBE": 2.67, "ωB97M-V": 2.89}, "agreement": "The slab's 4 methods with dispersion span 0.43 eV, or 16% of r²SCAN+rVV10's value.", "zero_point_term_to_add_eV": {"r²SCAN+rVV10": -0.06}}, {"quantity": "largest rise", "definition": "Each method's own largest rise from one state to a later one, between the reactants and the products, among the states that it calculated. In r²SCAN+rVV10 it's from the path's start to the saddle.", "eV": {"r²SCAN+rVV10": 2.26, "HSE06-D3(BJ)": 2.61, "rev-vdW-DF2": 2.16, "RPBE": 2.75, "ωB97M-V": 2.56}, "agreement": "The slab's 4 methods with dispersion span 0.45 eV, or 20% of r²SCAN+rVV10's value.", "zero_point_term_to_add_eV": {"r²SCAN+rVV10": -0.07}}, {"quantity": "adsorption energy", "definition": "The energy of the path's start less that of the reactants apart. It's negative where the gas binds, before it reacts. Only places near the reacting sites were searched.", "eV": {"r²SCAN+rVV10": -0.27, "HSE06-D3(BJ)": -0.23, "rev-vdW-DF2": -0.16, "RPBE": 0.17, "ωB97M-V": -0.26}, "agreement": "The slab's 4 methods with dispersion agree on the sign, and span 0.11 eV, or 41% of r²SCAN+rVV10's value. RPBE, without dispersion, has the opposite sign to r²SCAN+rVV10.", "zero_point_term_to_add_eV": {"r²SCAN+rVV10": 0.02}}, {"quantity": "reaction energy", "definition": "The energy of the path's end less that of the reactants apart. It's negative where the step releases energy. The product is the minimum in which this path ends, and may not be the lowest.", "eV": {"r²SCAN+rVV10": -0.64, "HSE06-D3(BJ)": -0.52, "rev-vdW-DF2": -0.47, "RPBE": 0.08, "ωB97M-V": -0.59}, "agreement": "The slab's 4 methods with dispersion agree on the sign, and span 0.17 eV, or 27% of r²SCAN+rVV10's value. RPBE, without dispersion, has the opposite sign to r²SCAN+rVV10.", "zero_point_term_to_add_eV": {"r²SCAN+rVV10": 0.01}}], "rate_constants": {"about": "log₁₀ of rates in s⁻¹ over one saddle at one site, by harmonic transition-state theory. Each takes its method's energies, and r²SCAN+rVV10's quantum vibrations of the atoms that the zero-point terms cover, with those under 50 cm⁻¹ raised to that. The spread is that of the methods with dispersion. It isn't the whole error, since tunnelling, other paths, anharmonic motion and the other atoms' entropy are left out. None is given where a barrier is too low for the theory, or from a molecule that the method binds by under 3kT. They haven't been checked against measurements, and aren't rates of growth or etching.", "tables": [{"of": "From the gas over the saddle. It's for a free site and an ideal gas at 1 Torr, and holds while adsorbed molecules mostly desorb again. None is given where they would mostly fill the site.", "rates": [{"celsius": 150, "log10_per_second": {"r²SCAN+rVV10": -22.0, "HSE06-D3(BJ)": -26.7, "rev-vdW-DF2": -22.2, "RPBE": -31.2, "ωB97M-V": -25.8}, "spread_in_decades": 4.7}, {"celsius": 250, "log10_per_second": {"r²SCAN+rVV10": -17.5, "HSE06-D3(BJ)": -21.3, "rev-vdW-DF2": -17.6, "RPBE": -24.9, "ωB97M-V": -20.5}, "spread_in_decades": 3.8}, {"celsius": 350, "log10_per_second": {"r²SCAN+rVV10": -14.3, "HSE06-D3(BJ)": -17.5, "rev-vdW-DF2": -14.5, "RPBE": -20.5, "ωB97M-V": -16.9}, "spread_in_decades": 3.2}]}, {"of": "From the path's start over the saddle. The molecule can desorb instead, so this doesn't rank gases by how readily they react.", "rates": [{"celsius": 150, "log10_per_second": {"r²SCAN+rVV10": -14.7, "HSE06-D3(BJ)": -18.9, "rev-vdW-DF2": -13.6, "RPBE": null, "ωB97M-V": -18.3}, "spread_in_decades": 5.3}, {"celsius": 250, "log10_per_second": {"r²SCAN+rVV10": -9.7, "HSE06-D3(BJ)": -13.1, "rev-vdW-DF2": -8.8, "RPBE": null, "ωB97M-V": -12.6}, "spread_in_decades": 4.3}, {"celsius": 350, "log10_per_second": {"r²SCAN+rVV10": -6.3, "HSE06-D3(BJ)": -9.1, "rev-vdW-DF2": null, "RPBE": null, "ωB97M-V": -8.7}}]}, {"of": "Backwards from the path's end over the saddle.", "rates": [{"celsius": 150, "log10_per_second": {"r²SCAN+rVV10": -18.5, "HSE06-D3(BJ)": -21.8, "rev-vdW-DF2": -16.6, "RPBE": -19.0, "ωB97M-V": -21.7}, "spread_in_decades": 5.2}, {"celsius": 250, "log10_per_second": {"r²SCAN+rVV10": -12.7, "HSE06-D3(BJ)": -15.3, "rev-vdW-DF2": -11.1, "RPBE": -13.1, "ωB97M-V": -15.2}, "spread_in_decades": 4.2}, {"celsius": 350, "log10_per_second": {"r²SCAN+rVV10": -8.7, "HSE06-D3(BJ)": -10.9, "rev-vdW-DF2": -7.4, "RPBE": -9.0, "ωB97M-V": -10.8}, "spread_in_decades": 3.5}]}]}, "notes": ["A separate search over sites and conformers found no product of this equation alone that lies more than 0.05 eV below this path's."], "states": {"about": "All of these are r²SCAN+rVV10's, unless a key names another method. An atom's number is its place in the cell, and a bonded neighbour is any atom within about 1.3 times the sum of the covalent radii, which at a saddle can be a mere contact. Energies count from the surface before the step, with any arriving gas far away. An imaginary wavenumber is from DFT's curvature along a direction that the optimiser's model gave, so its size is a lower limit. A slab's gap and edges are those of the whole thin slab at its k-points, surface states and underside included, so they aren't the material's own. Where a molecule has no bound empty level, its LUMO is a state of its box. The dipole is the whole cell's, and is positive where its positive end is on top.", "in_order": [{"state": "the surface before the step", "is": "a minimum", "lengths_Å": {"O90–Mg74": 2.1}, "bonded_neighbours_Å": {"Mg74": "O58 2.08, O90 2.10, O89 2.10, O85 2.10, O86 2.10", "O90": "Mg74 2.10, Mg79 2.10, Mg78 2.10, Mg75 2.10, Mg42 2.12"}, "bader_charges_e": {"Mg74": 1.74, "O90": -1.74}, "gap_eV": {"r²SCAN+rVV10": 4.09, "HSE06-D3(BJ)": 4.89}, "band_edges_from_the_vacuum_eV": {"r²SCAN+rVV10": {"highest_filled": -5.45, "lowest_empty": -1.36}, "HSE06-D3(BJ)": {"highest_filled": -6.1, "lowest_empty": -1.22}}, "dipole_e_Å": 0.0}, {"state": "the arriving gas", "is": "a molecule of CF₄", "lengths_Å": {"C97–F101": 1.32}, "bonded_neighbours_Å": {"C97": "F101 1.32, F100 1.32, F99 1.32, F98 1.32", "F101": "C97 1.32"}, "bader_charges_e": {"C97": 2.66, "F101": -0.66}, "homo_lumo_gap_eV": {"r²SCAN+rVV10": 10.79, "HSE06-D3(BJ)": 11.87}}, {"state": "the path's start", "is": "a minimum", "energy_eV": -0.27, "lengths_Å": {"F101–Mg74": 3.09, "C97–O90": 3.28, "C97–F101": 1.32, "O90–Mg74": 2.1}, "bonded_neighbours_Å": {"Mg74": "O58 2.08, O86 2.10, O85 2.10, O89 2.10, O90 2.10", "O90": "Mg74 2.10, Mg79 2.10, Mg78 2.10, Mg75 2.10, Mg42 2.11", "C97": "F98 1.32, F101 1.32, F100 1.32, F99 1.33", "F101": "C97 1.32"}, "bader_charges_e": {"Mg74": 1.75, "O90": -1.72, "C97": 2.66, "F101": -0.68, "sum over the atoms from the gas": -0.05}, "gap_eV": {"r²SCAN+rVV10": 4.1, "HSE06-D3(BJ)": 4.89}, "dipole_e_Å": 0.07, "other_bonds_since_the_reactants": "Mg75–F99 formed"}, {"state": "the saddle", "is": "a saddle", "energy_eV": 1.98, "lengths_Å": {"F101–Mg74": 2.07, "C97–O90": 1.91, "C97–F101": 1.51, "O90–Mg74": 2.16}, "angles_deg": {"C97–F101–Mg74": 114, "O90–Mg74–F101": 65, "F101–C97–O90": 83, "Mg74–O90–C97": 95}, "imaginary_wavenumber_per_cm": 333, "bonded_neighbours_Å": {"Mg74": "O85 2.05, O89 2.12, O86 2.12, O58 2.13, O90 2.16, F101 2.07", "O90": "Mg74 2.16, Mg79 2.16, Mg78 2.18, Mg75 2.19, Mg42 2.41", "C97": "F99 1.35, F98 1.36, F100 1.51, F101 1.51", "F101": "C97 1.51, Mg74 2.07"}, "bader_charges_e": {"Mg74": 1.75, "O90": -1.41, "C97": 2.11, "F101": -0.61, "sum over the atoms from the gas": -0.44}, "gap_eV": {"r²SCAN+rVV10": 3.41, "HSE06-D3(BJ)": 4.62}, "dipole_e_Å": -0.37, "other_bonds_since_the_reactants": "Mg75–F99 and Mg79–F100 formed"}, {"state": "the path's end", "is": "a minimum", "energy_eV": -0.64, "lengths_Å": {"F101–Mg74": 1.82, "C97–O90": 1.32, "C97–F101": 2.81, "O90–Mg74": 2.42}, "bonded_neighbours_Å": {"Mg74": "F101 1.82, O85 2.01, O89 2.16, O86 2.16, O90 2.42, O58 2.49", "O90": "C97 1.32, Mg79 2.26, Mg78 2.29, Mg75 2.34, Mg74 2.42", "C97": "O90 1.32, F98 1.33, F99 1.34, F100 1.42, Mg79 2.67", "F101": "Mg74 1.82"}, "bader_charges_e": {"Mg74": 1.75, "O90": -1.44, "C97": 2.49, "F101": -0.9, "sum over the atoms from the gas": -0.44}, "gap_eV": {"r²SCAN+rVV10": 4.02, "HSE06-D3(BJ)": 4.95}, "dipole_e_Å": -0.82, "other_bonds_since_the_reactants": "Mg79–C97 and Mg79–F100 formed, and Mg42–O90 parted"}]}, "structures": {"about": "Positions in Å of the reacting groups and the atoms that hold them, with the vacuum along +z. The minima and saddles are r²SCAN+rVV10's. The slab is periodic in its plane, so two bonded atoms may be printed a cell apart.", "the path's start": "Mg42 7.40 4.44 8.12; O58 5.91 2.96 8.12; Mg74 5.91 2.96 10.20; Mg75 5.91 5.93 10.21; Mg78 8.88 2.96 10.20; Mg79 8.88 5.93 10.20; O85 4.43 1.48 10.24; O86 4.43 4.44 10.24; O89 7.40 1.48 10.24; O90 7.40 4.44 10.24; C97 6.85 4.98 13.42; F98 6.64 5.18 14.71; F99 6.04 5.79 12.72; F100 8.11 5.25 13.13; F101 6.57 3.72 13.13", "the saddle": "Mg42 7.39 4.45 8.07; O58 5.93 2.98 8.15; Mg74 5.88 2.92 10.28; Mg75 5.86 5.98 10.23; Mg78 8.93 2.91 10.21; Mg79 8.92 5.96 10.28; O85 4.42 1.47 10.24; O86 4.42 4.45 10.21; O89 7.42 1.46 10.21; O90 7.40 4.44 10.48; C97 7.22 4.62 12.38; F98 7.50 4.33 13.68; F99 6.26 5.57 12.38; F100 8.49 5.42 12.23; F101 6.42 3.35 12.23", "the path's end": "Mg42 7.38 4.43 8.01; O58 5.94 2.99 8.14; Mg74 5.76 2.80 10.61; Mg75 5.80 6.01 10.26; Mg78 8.96 2.85 10.25; Mg79 9.01 6.05 10.24; O85 4.37 1.42 10.17; O86 4.44 4.47 10.22; O89 7.42 1.48 10.23; O90 7.48 4.49 10.84; C97 7.64 4.75 12.12; F98 8.08 3.73 12.85; F99 6.56 5.30 12.69; F100 8.65 5.73 12.29; F101 5.66 2.77 12.43"}, "run_times": ["search for a molecule's low forms with the learned potential OrbMol-v2 (5 atoms): 15 s on 8 vCPUs (AMD EPYC).", "search for the step's paths with the learned potential PET-MAD and D3(BJ) (101 atoms): 2,579 s on 16 vCPUs (AMD EPYC).", "r²SCAN+rVV10 relaxation, with the learned potential PET-MAD choosing the steps, 8 runs (96 to 101 atoms): 40 to 237 s each on 16 vCPUs (AMD EPYC, Intel Xeon).", "r²SCAN+rVV10 single point, with a search for lower electronic states, 11 runs (96 to 101 atoms): 49 to 148 s each on 16 vCPUs (AMD EPYC, AMD EPYC 9755, Intel Xeon).", "r²SCAN+rVV10 relaxation of a molecule in the DFT code, with the learned potential PET-MAD choosing the steps (5 atoms): 14 s on 8 vCPUs (AMD EPYC).", "r²SCAN+rVV10 single point of a molecule in the DFT code, with a search for lower electronic states (5 atoms): 13 s on 8 vCPUs (AMD EPYC).", "r²SCAN+rVV10 search for saddles and their ends in the DFT code, with the learned potential PET-MAD choosing the steps (101 atoms): 3,717 s on 16 vCPUs (Intel Xeon).", "search for the lowest product with the learned potential PET-MAD and D3(BJ) (101 atoms): 349 s on 16 vCPUs (AMD EPYC).", "rev-vdW-DF2 single point of a molecule in the DFT code, with a search for lower electronic states (5 atoms): 12 s on 8 vCPUs (AMD EPYC).", "RPBE single point of a molecule in the DFT code, with a search for lower electronic states (5 atoms): 7 s on 8 vCPUs (AMD EPYC).", "HSE06-D3(BJ) single point of a molecule in the DFT code, with a search for lower electronic states (5 atoms): 15 s on 8 vCPUs (AMD EPYC).", "ωB97M-V single point of a molecule in the DFT code, with a search for lower electronic states (5 atoms): 33 s on 8 vCPUs (AMD EPYC).", "rev-vdW-DF2 single point, with a search for lower electronic states (96 atoms): 63 s on 16 vCPUs (Intel Xeon).", "RPBE single point, with a search for lower electronic states (96 atoms): 43 s on 16 vCPUs (Intel Xeon).", "HSE06-D3(BJ) single point, with a search for lower electronic states (96 atoms): 168 s on 16 vCPUs (AMD EPYC).", "ωB97M-V single point, with a search for lower electronic states (96 atoms): 417 s on 16 vCPUs (AMD EPYC).", "rev-vdW-DF2 single points on 3 structures in the DFT code, with a search for lower electronic states (101 atoms): 254 s on 16 vCPUs (Intel Xeon).", "RPBE single points on 3 structures in the DFT code, with a search for lower electronic states (101 atoms): 158 s on 16 vCPUs (Intel Xeon).", "HSE06-D3(BJ) single points on 3 structures in the DFT code, with a search for lower electronic states (101 atoms): 40 s on one H100.", "ωB97M-V single points on 3 structures in the DFT code, with a search for lower electronic states (101 atoms): 69 s on one H100.", "r²SCAN+rVV10 force constants by finite differences in the DFT code, 4 runs (96 to 101 atoms): 410 to 1,324 s each on 16 vCPUs (AMD EPYC, Intel Xeon).", "r²SCAN+rVV10 force constants by finite differences in the DFT code (5 atoms): 62 s on 8 vCPUs (AMD EPYC)."]}